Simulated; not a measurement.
{"formula": "V2O5", "space_group": "C2/m", "property": "point defect", "of": {"defect": "Nb on V's site"}, "method": {"name": "HSE06 supercell at one k-point, with the atoms held where r²SCAN+rVV10 left them after a search in PBEsol, and corrected for its size", "program": "VASP 6.6.1, with our DFT code for the band gap and the permittivities, and pydefect 0.10.1 for the correction", "known_error": "This sort of defect wasn't checked systematically, but donors' levels deeper than 0.1 eV were 0.3 eV from measured ones on average, and anion vacancies' 0.5 eV."}, "notes": ["Charges from +2 to −2 were calculated, in a supercell of 70 atoms whose images lie 10.4 Å apart. There, at one mean-value k-point, away from Γ, VASP relaxed 15 defect structures with PBEsol, and then, with r²SCAN+rVV10, the best at each charge that the defect held. A relaxation stops, often at its first step in the second functional, once it is predicted to gain under 4 meV more in the first or 8 meV in the second, and that gain is counted. One that runs out of steps may have up to 50 meV left. The size correction (after Kumagai and Oba) uses a static permittivity of 5 to 25 by axis.", "Where Nb has a partly filled d or f shell, its levels are less sure, since its structures and spins are r²SCAN's, and a hybrid too can misplace such a shell.", "An electron that might trap itself beside it wasn't sought. This Nb has no valence electron left to give once the defect's charge is 0, so at +2 the further holes are on the host's atoms, some of which may have formed a new bond. Only the nearest neighbours are listed, so longer bonds may be left out.", "The remaining notes are on the crystal's structure and ground state.", "The gap in r²SCAN+rVV10 is typically 20 to 30% too narrow, by our tests."], "caution": "Some of these results are doubtful; see the notes after them.", "structure": {"cell": {"a": 11.509, "b": 3.539, "c": 4.241, "beta": 90.38}, "sites": [["V", "4i", 0.1483, 0, 0.1091], ["O", "2a", 0, 0, 0], ["O", "4i", 0.1467, 0, 0.4811], ["O", "4i", 0.3186, 0, 0.9988]], "relaxed_in": "r²SCAN+rVV10", "starting_structure": "a calculated one from the Materials Project"}, "values": {"host_band_gap_eV": 3.14, "stable_charges": [2, 0], "transition_levels": [{"charges": "+2/0", "above_valence_band_eV": 0.89, "below_conduction_band_eV": 2.24}]}, "ground_state": {"method": "r²SCAN+rVV10", "program": "our DFT code", "energy_above_hull_meV_per_atom": 15, "magnetic_order": "none"}, "notes_on_the_results": {"notes": ["VASP then ran HSE06 on four of the defect's structures and on the perfect cell, with the atoms held. Those are the states that were stable in r²SCAN or might become so, and the hybrid hasn't tested any other charge. The valence-band top is the perfect cell's highest level, moved by r²SCAN's step from its k-point to the true top, and the gap of 3.1 eV is HSE06's by our DFT code.", "As the Fermi level rises through the gap, the defect's charge goes from +2 to 0. (+2/0) lies 0.89 eV above the valence-band top and 2.24 eV below the conduction-band bottom. It takes more than one electron at once (negative U), and there the charge +1 lies 0.26 eV higher. No negative state was found to be stable in the gap.", "Counting from the valence-band top, the study from r²SCAN+rVV10's energies, in the same gap, has (+2/0) at 0.74 eV.", "At a charge of 0, it has 5 O at 1.76 to 2.13 Å, where V had 5 O at 1.58 to 2.02 Å. At a charge of +2, it has 6 O at 1.91 to 2.02 Å, where V had 5 O at 1.58 to 2.02 Å, and lies 0.8 Å off the site, and one O atom has moved 1.5 Å off its site.", "At a charge of +2, HSE06 leaves a force of 1.1 eV/Å, net of any in the perfect cell, on an atom, so that state might gain up to some tenths of an eV by relaxing.", "In the study in r²SCAN, but for the move of the valence-band top to HSE06's, the last hole at a charge of +2 is bound hardly more deeply, if at all, than one that traps itself in the perfect crystal, which gains 0.32 eV with its self-interaction avoided. So it may belong or pass to the host, and that charge may not be stable. In such a compound of V, HSE06's gap may be too wide as well as too narrow, and the levels' depths err with it.", "The remaining notes are on the crystal's structure and ground state.", "The crystal's relaxation began in space group P-1 with 14 atoms in the primitive cell, and ended within 0.03 Å of the higher symmetry of space group C2/m.", "The crystal lies 15 meV per atom above another structure of this formula, one from our own calculations in space group P4/n."]}, "run_times": {"this_property": ["Our DFT code, r²SCAN single point, 2 runs (7 atoms): 4 s (120 k-points) and 8 s (480 k-points) on 4 vCPUs (AMD EPYC).", "Our DFT code, r²SCAN single point with band energies, 3 runs (7 atoms): from 4 s (192 k-points, bands at 4 k-points) to 7 s (120 k-points, bands at 165 k-points) on 4 vCPUs, summing to 16 s.", "Our DFT code, HSE06 single point with band energies (7 atoms, 120 k-points, bands at 3 k-points): 30 s on 16 vCPUs (AMD EPYC).", "Our DFT code, r²SCAN DFPT Γ-point phonons, permittivity and Born charges with their ground state (7 atoms, 200 k-points, further k-points of its own for the field's response): 40 s on 4 vCPUs (Intel Xeon 6975P-C).", "pydefect, finite-size charge corrections, 26 runs: 2 to 4 s each on 4 vCPUs, summing to 64 s.", "Its runs, timed or not, include those on the perfect crystal, and the semilocal search for the defect's structures."]}}